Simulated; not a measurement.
{"formula": "Hf2IrPt5", "space_group": "Pbam", "property": "relaxed structure and formation energy", "method": {"name": "r²SCAN", "program": "our DFT code", "known_error": "On alloys and other crystals with few anions or none in our tests, it missed measured formation enthalpies by 0.05 eV per atom and volumes by 1.5% on average. Its competing phases and elements may have used any of our builds. Put on one zero, their energies agreed within 0.13 meV per atom in nine of ten, but about one magnetic run in fifty ended in another state."}, "notes": ["A learned potential took the relaxation's first steps, and DFT finished it. No distortion of lower symmetry was looked for, except any that an order of spins or orbitals brings, so the crystal may be unstable against one.", "The values with spin–orbit coupling rest on a further run, with no atom moved. All the others leave it out. In our tests on six compounds, our DFT code and VASP differed by 0.01 eV per atom on average in the coupling's effect on the formation energy.", "The hull is built from a list of measured and predicted phases of these elements, in the same method. Most of those were relaxed by a learned potential and then loosely by DFT, which in a few left the potential's cell as it was.", "In our tests the cohesive energies of 22 transition metals missed by 0.4 eV per atom on average, and a compound carries its elements' errors in proportion.", "The states at the Fermi level are averaged over about 0.1 eV.", "A label such as Pt1 counts that element's sites, in the structure's order.", "The formation energy is relative to hcp Hf, fcc Ir and fcc Pt.", "Our list of phases has no other structure of this formula, so none was compared."], "structure": {"cell": {"a": 5.659, "b": 11.323, "c": 3.977}, "sites": [["Hf", "4g", 0.2438, 0.1225, 0], ["Ir", "2b", 0, 0, 0.5], ["Pt", "2d", 0, 0.5, 0.5], ["Pt", "4g", 0.2504, 0.3755, 0], ["Pt", "4h", 0.0027, 0.7503, 0.5]], "relaxed_in": "r²SCAN", "before_relaxation": {"source": "a calculated one from the Alexandria database", "space_group": "Pbam", "cell": {"a": 5.697, "b": 11.403, "c": 3.996}, "sites": [["Hf", "4g", 0.243, 0.1224, 0], ["Ir", "2b", 0, 0, 0.5], ["Pt", "2d", 0, 0.5, 0.5], ["Pt", "4g", 0.2499, 0.3756, 0], ["Pt", "4h", 0.0033, 0.7504, 0.5]]}}, "values": {"formation_energy_eV_per_atom": -1.094, "energy_above_hull_meV_per_atom": 7, "cohesive_energy_eV_per_atom": 7.13, "band_gap_eV": 0.0, "states_at_fermi_level_per_eV_per_atom": 0.41, "unenhanced_sommerfeld_coefficient_mJ_per_K2_per_mol_of_atoms": 0.96, "density_g_per_cm3": 19.87, "volume_Å3_per_atom": 15.92, "magnetic_order": "none", "formation_energy_with_spin_orbit_eV_per_atom": -1.07, "band_gap_with_spin_orbit_eV": 0.0, "states_at_fermi_level_with_spin_orbit_per_eV_per_atom": 0.43, "dimensions_of_bonding": 3, "is_polar": false, "nearest_neighbours_Å": {"Hf–Ir": 2.79, "Hf–Pt": 2.79, "Pt–Pt": 2.81}, "neighbours": {"Hf": "2 Ir at 2.79 Å and 10 Pt at 2.79 to 2.87 Å [cuboctahedron]", "Ir": "4 Hf at 2.79 Å and 8 Pt (4 at 2.82 and 4 at 2.83 Å) [cuboctahedron]", "Pt1": "6 Pt (4 at 2.82 and 2 at 2.83 Å), 4 Hf at 2.82 Å and 2 Ir at 2.83 Å [cuboctahedron]", "Pt2": "4 Hf at 2.79 to 2.87 Å, 6 Pt (2 at 2.81, 2 at 2.82 and 2 at 2.83 Å) and 2 Ir at 2.82 Å [cuboctahedron]", "Pt3": "7 Pt (2 at 2.81 and 5 at 2.83 Å), 4 Hf (2 at 2.82 and 2 at 2.85 Å) and 1 Ir at 2.83 Å [cuboctahedron]"}, "shortest_distances_of_other_pairs_Å": {"Hf–Hf": 3.91, "Ir–Ir": 3.98}, "lowest_mixture_of_other_formulas": [{"formula": "HfPt3", "space_group": "P6_3/mmc", "share_of_atoms": 0.778, "formation_energy_eV_per_atom": -1.15, "structure_is_from": "the Materials Project"}, {"formula": "Hf4Ir9Pt3", "space_group": "Pmm2", "share_of_atoms": 0.222, "formation_energy_eV_per_atom": -0.93, "structure_is_from": "our own calculations"}], "energy_above_that_mixture_meV_per_atom": 7}, "notes_on_the_results": {"notes": ["The relaxed crystal is itself among the listed phases, one from Alexandria.", "No lower state came from starting with parallel or opposed spins."]}, "run_times": {"relaxation_and_ground_state": ["The learned potential PET-MAD, first guess at the structure, which DFT may not use (16 atoms): 13 s on 4 vCPUs (AMD EPYC).", "Our DFT code, r²SCAN single point, 5 runs (16 atoms): from 32 s (32 k-points, spin-polarised) to 57 s (192 k-points, light settings) on 4 vCPUs (Intel Xeon), summing to 4.0 min.", "Our DFT code, r²SCAN single point, 9 runs: from 19 s (16 atoms, 140 k-points, spin-polarised, light settings) to 3.0 min (32 atoms, 96 k-points, spin-polarised, light settings) on 16 vCPUs, summing to 8.3 min.", "Our DFT code, r²SCAN relaxation, 2 runs (16 atoms): 28 s (160 k-points, 4 steps) and 41 s (324 k-points, 3 steps) on 16 vCPUs (Intel Xeon).", "Our DFT code, r²SCAN single point with band energies (16 atoms, 180 k-points, bands at 153 k-points): 51 s on 16 vCPUs (Intel Xeon).", "Our DFT code, r²SCAN single point with density of states (16 atoms, 72 k-points, 576-point k-mesh for the density of states): 38 s on 16 vCPUs (Intel Xeon).", "Our DFT code, r²SCAN+SOC single point with density of states (16 atoms, 72 k-points, 576-point k-mesh for the density of states): 74 s on 16 vCPUs (Intel Xeon).", "Together these used 3.5 vCPU-hours."]}}